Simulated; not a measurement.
{"formula": "HfV2Pd9", "space_group": "P4/mmm", "property": "altermagnetism and spin splitting", "method": {"name": "r²SCAN", "program": "dft", "known_error": "Its classing of a given order agreed with a second analysis for all 137 antiferromagnets in our tests, so it is as sure as the calculated order and structure."}, "notes": ["The values leave out spin–orbit coupling.", "The remaining notes are on the crystal's structure and ground state.", "r²SCAN can give a metal moments that are too large, or that the real one lacks, and can choose the wrong order."], "structure": {"cell": {"a": 3.924, "c": 11.714}, "sites": [["Hf", "1a", 0, 0, 0], ["V", "2g", 0, 0, 0.3397], ["Pd", "1c", 0.5, 0.5, 0], ["Pd", "2e", 0, 0.5, 0.5], ["Pd", "2h", 0.5, 0.5, 0.3348], ["Pd", "4i", 0, 0.5, 0.1709]], "relaxed_in": "r²SCAN", "starting_structure": "a calculated one from the Alexandria database"}, "values": {"is_altermagnet": false, "largest_spin_moment_within_a_sphere_μB": 1.87}, "ground_state": {"method": "r²SCAN", "program": "dft", "energy_above_hull_meV_per_atom": 4, "magnetic_order": "antiferromagnetic"}, "notes_on_the_results": {"notes": ["In the calculated order, spins are opposed in all of the V–V pairs at 3.76 Å and in all at 3.92 Å. The real crystal's pattern can be another.", "It isn't an altermagnet, since a translation takes one spin's atoms to the other's, which makes the two spins' bands the same at every k-point. None of the orders that were searched is one."]}}